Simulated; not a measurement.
{"step": "CH3CHCH3* → CH3CCH3* + H*", "face": "tetragonal WSi₂(112)", "about": "Part of a network of reactions for the thermal atomic layer deposition of WSi2 on itself. The slab was cut from the crystal at rev-vdW-DF2's lattice (a = 3.226, c = 7.858 Å), and is 8.4 Å thick, with its lowest 57% of atoms held and Si outermost. In rev-vdW-DF2 it had the lowest surface energy of 19 endings of 9 low-index faces that aren't polar, each in its smallest cell, at chemical potentials midway between those of the film's equilibria with its two neighbouring solids. In rev-vdW-DF2's tests of this slab with Cl, CO and an adatom, a finer k-mesh than the energies' moved an energy of adsorption by up to 0.005 eV (0.3%), a wider cell (where the site was the same) by 0.04 eV (2.4%), and more held layers by 0.09 eV (5.5%), where the percentages are of those energies' mean size. Its outer atoms shift off their symmetric places, in patterns that lie within 0.02 eV a cell of one another. The film is taken to be this form of the crystal, though it may grow in another, or be amorphous.", "method": "Plane-wave PAW DFT in our DFT code. rev-vdW-DF2 made the structures and vibrations, from starts that learned potentials proposed, and r²SCAN+rVV10, optB88-vdW and RPBE are single points on those structures. optB88-vdW is close kin to rev-vdW-DF2, so their agreement shows little, and RPBE has no dispersion, so it binds large fragments too weakly. A star marks what is adsorbed. Each fragment is alone in its cell on a clean face, where a film that grows is crowded and rough. Energies are electronic, with no zero-point energy unless they say so. The slab is W24Si60, with its lowest 48 atoms held, in a cell of 1.24 nm² by 25 Å, with a dipole correction. Its k-mesh is 2×2 shifted for structures and 3×3 for energies, which are extrapolated from a Gaussian smearing of 0.2 eV. Each energy had a search for lower electronic states. rev-vdW-DF2's also tested for a magnet, and the other methods have spin only where it found one. Wavenumbers are with the slab held still, so by the reduced mass the stretch of a bond to one of its atoms is too low, by up to about half where that atom is much the lighter. Reactants and products are each at their lowest found, and apart, from runs that aren't among those timed here. Atoms count as bonded within 1.22 times the sum of their covalent radii plus 0.1 Å, and hollows of different stacking aren't told apart.", "search": "The learned potential PET-MAD began 18 scans and 40 guesses with the bonds half made, and refined the lowest, which it also tried at 24 other places. Another learned potential climbed from 32 copies of the lowest tops. DFT tried 2 of the lowest paths, and a lower one may exist. Moves between sites and conformers are taken to be faster than the step. One calculator jumped between all these structures, which is the likely cause of any warning on its trajectory's energy.", "known_errors": ["Against 15 barriers of small molecules on Ru, Rh, Ir and NiAl, derived from measurements (three are those of functionals that match molecular beams, one of them RPBE), the mean absolute error was 0.41 eV (46% of the mean size) in rev-vdW-DF2, 0.50 (55%) in r²SCAN+rVV10, 0.35 (39%) in optB88-vdW and 0.16 (18%) in RPBE. On average rev-vdW-DF2 put the 7 from the gas 0.56 eV (77%) too low, the 5 splittings on the surface 0.29 eV (31%) too low and the 3 recombinations 0.28 eV (22%) too high. In rev-vdW-DF2, 29 differences between them of over 0.2 eV (0.87 on average) were 58% off, and 86% had the right sign. So rev-vdW-DF2 missed our pass mark (0.2 eV and 25%, with differences under 50% off and 85% right in sign). RPBE met it. Trends between faces are barely tested. No measured case had a halogen, a precursor or a large ligand, or was on Mo or a silicide.", "A random 162 steps were searched again on PET-MAD alone, about three times as hard and from another seed. In rev-vdW-DF2 its top was over 0.1 eV lower (about 14% of a typical barrier) in 24, and that much higher in 11. Only 10 of the lower ones were converged saddles that lead to the products, and those were at most 0.5 eV lower.", "As a test of the program alone, VASP made r²SCAN+rVV10 single points on the same structures for 1099 steps of smaller fragments without spin. Its barriers differed from our DFT code's by a mean 0.004 eV (0.6% of their mean size), and by at most 0.03."], "outcome": "The top is a saddle that was converged on DFT's forces, with a negative curvature along its mode. DFT relaxations from its two sides gave the structures before and after it. Those could stop at 0.05 eV/Å, so either may be a shelf and no true minimum.", "top_above_the_reactants_eV": {"rev-vdW-DF2": 1.58, "r²SCAN+rVV10": 1.62, "optB88-vdW": 1.65, "RPBE": 1.88, "range": "0.30 eV, 18% of their mean size (0.07 eV without RPBE)"}, "reaction_energy_eV": {"rev-vdW-DF2": 0.54, "r²SCAN+rVV10": 0.53, "optB88-vdW": 0.57, "RPBE": 0.72, "range": "0.19 eV, 32% of their mean size (0.04 eV without RPBE)", "signs": "agree"}, "rates": {"about": "By transition-state theory, at kT/h over the highest in free energy of the top and the two sides, with no tunnelling, diffusion or count of equivalent paths. Where two fragments meet, a constant is per site, and is to be multiplied by both coverages. The adsorbate's atoms vibrate harmonically on a rigid slab, with imaginary modes and those under 50 cm⁻¹ raised to that, which understates the entropy of what is loosely bound.", "°C": [200, 300, 400], "forward": {"rev-vdW-DF2_zero_point_change_to_the_top_eV": -0.17, "rev-vdW-DF2_prefactor_over_the_top_at_300_°C_per_s": "1.0e+12", "log10_rate_constant_per_s": {"rev-vdW-DF2": [-3.1, -0.4, 1.5], "r²SCAN+rVV10": [-3.6, -0.8, 1.2], "optB88-vdW": [-3.9, -1.0, 0.9], "RPBE": [-6.3, -3.1, -0.8], "range": [3.2, 2.7, 2.3], "range_without_RPBE": [0.8, 0.6, 0.6]}}, "backward": {"rev-vdW-DF2_zero_point_change_to_the_top_eV": -0.05, "rev-vdW-DF2_prefactor_over_the_top_at_300_°C_per_s": "7.2e+12", "log10_rate_constant_per_s": {"rev-vdW-DF2": [2.4, 4.2, 5.5], "r²SCAN+rVV10": [1.7, 3.7, 5.1], "optB88-vdW": [1.9, 3.8, 5.2], "RPBE": [1.0, 3.1, 4.6], "range": [1.4, 1.1, 0.9], "range_without_RPBE": [0.7, 0.5, 0.4]}}}, "in_rev-vdW-DF2": {"apart": {"CH3CHCH3*": "C to 1 Si", "CH3CCH3*": "C to 2 Si", "H*": "H to 1 Si"}, "along_the_path": {"before": {"eV_against_the_top_on_the_structures_mesh": -1.53, "parting_C5–H6_Å": 1.11, "bonded": "C to 1 Si"}, "top": {"eV_against_the_top_on_the_structures_mesh": 0.0, "parting_C5–H6_Å": 1.94, "bonded": "C to 1 Si and 1 W; H to 1 Si and 1 W"}, "after": {"eV_against_the_top_on_the_structures_mesh": -0.1, "parting_C5–H6_Å": 2.45, "bonded": "C to 1 Si and 1 W; H to 1 Si and 1 W"}}, "at_the_top": {"bonds_to_the_slab_Å": {"C5–Si(s)": [1.83], "C5–W(s)": [2.59], "H6–W(s)": [1.8], "H6–Si(s)": [1.89]}, "own_bonds_Å": {"C1–C5": 1.52, "C5–C7": 1.52}, "bader_charge_e": -1.1, "bader_charges_e": {"C1": 0.03, "C5": -0.87, "C7": 0.03}, "work_function_eV": {"clean": 4.63, "with_it": 4.35}, "d_band_centre_of_the_bonded_atoms_when_clean_eV": -0.31, "largest_move_of_a_slab_atom_Å": 0.39, "wavenumbers_cm-1": "447i 109 141 180 251 263 284 292 377 526 590 899 929 976 1027 1119 1160 1343 1360 1409 1420 1427 1437 1540 2892 2896 2941 2945 2987 2995", "structure_Å": "C1 0.00 0.00 2.08; H2 -0.81 0.47 1.50; H3 0.65 0.80 2.48; H4 -0.46 -0.51 2.95; C5 0.81 -1.00 1.28; H6 1.93 0.41 0.56; C7 1.94 -1.61 2.11; H8 1.51 -2.06 3.02; H9 2.49 -2.40 1.57; H10 2.66 -0.84 2.43; W(s) 1.50 -0.20 -1.08; Si(s) 0.03 -2.06 0.02; Si(s) 3.61 1.16 0.14"}}, "run_times": ["a search for a fragment's poses with the learned potential PET-MAD (94 atoms): 220 s on 16 vCPUs (AMD EPYC).", "a search for a step's saddles with the learned potential PET-MAD (94 atoms): 676 s on 16 vCPUs (AMD EPYC).", "rev-vdW-DF2 search for a saddle and its ends in our DFT code, with the learned potential PET-MAD choosing the steps (94 atoms): 790 s on 16 vCPUs (Intel Xeon).", "rev-vdW-DF2 relaxation of a slab in our DFT code (84 atoms): 26 s on 16 vCPUs (AMD EPYC).", "rev-vdW-DF2 single point on a slab in our DFT code, with a search for lower electronic states, 3 runs (84 to 94 atoms): 16 to 184 s each on 16 vCPUs (AMD EPYC).", "r²SCAN+rVV10 single point on a slab in our DFT code, with a search for lower electronic states, 2 runs (84 to 94 atoms): 82 to 184 s each on 16 vCPUs (AMD EPYC, Intel Xeon).", "optB88-vdW single point on a slab in our DFT code, with a search for lower electronic states, 2 runs (84 to 94 atoms): 29 to 101 s each on 16 vCPUs (AMD EPYC, Intel Xeon).", "RPBE single point on a slab in our DFT code, with a search for lower electronic states, 2 runs (84 to 94 atoms): 19 to 75 s each on 16 vCPUs (AMD EPYC, Intel Xeon).", "searches for saddles and their ends with a learned potential, and not DFT (94 atoms): 12 s on one shared H100.", "rev-vdW-DF2 force constants of an adsorbate by finite differences in our DFT code, 2 runs (94 atoms): 497 to 1,375 s each on 16 vCPUs (AMD EPYC, Intel Xeon)."]}